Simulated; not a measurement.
{"formula": "V2AlSb3", "space_group": "P-4m2", "property": "relaxed structure and formation energy", "method": {"name": "r²SCAN", "program": "dft", "known_error": "On magnetic metals in our tests, it missed measured formation enthalpies by 0.08 eV per atom and volumes by 2% on average. Its competing phases and elements may have used any of our builds. Put on one zero, their energies agreed within 0.13 meV per atom in nine of ten, but about one magnetic run in fifty ended in another state."}, "notes": ["A learned potential took the relaxation's first steps, and DFT finished it. No distortion of lower symmetry was looked for, except any that an order of spins or orbitals brings, so the crystal may be unstable against one.", "The values with spin–orbit coupling rest on a further run, with no atom moved and the spins started along c. All the others leave it out.", "The hull is built from a list of measured and predicted phases of these elements, in the same method. Most of those were relaxed by a learned potential and then loosely by DFT, which in a few left the potential's cell as it was.", "In our tests the cohesive energies of 22 transition metals missed by 0.4 eV per atom on average, and a compound carries its elements' errors in proportion.", "The states at the Fermi level are averaged over about 0.1 eV.", "A label such as Sb1 counts that element's sites, in the structure's order.", "The formation energy is relative to bcc V, fcc Al and rhombohedral Sb.", "Our list of phases has no other structure of this formula, so none was compared."], "caution": "Some of these results are doubtful; see the notes after them.", "structure": {"cell": {"a": 3.76, "c": 7.957}, "sites": [["V", "2g", 0, 0.5, 0.2541], ["Al", "1a", 0, 0, 0], ["Sb", "1b", 0.5, 0.5, 0], ["Sb", "2g", 0, 0.5, 0.6163]], "relaxed_in": "r²SCAN", "before_relaxation": {"source": "a calculated one from the Alexandria database", "space_group": "P-4m2", "cell": {"a": 3.783, "c": 7.997}, "sites": [["V", "2g", 0, 0.5, 0.2542], ["Al", "1a", 0, 0, 0], ["Sb", "1b", 0.5, 0.5, 0], ["Sb", "2g", 0, 0.5, 0.6154]]}}, "values": {"formation_energy_eV_per_atom": -0.104, "energy_above_hull_meV_per_atom": 169, "cohesive_energy_eV_per_atom": 3.53, "band_gap_eV": 0.0, "states_at_fermi_level_per_eV_per_atom": 0.22, "unenhanced_sommerfeld_coefficient_mJ_per_K2_per_mol_of_atoms": 0.52, "density_g_per_cm3": 7.3, "volume_Å3_per_atom": 18.75, "magnetic_order": "antiferromagnetic", "kind_of_order_is_decided_in_this_method": false, "net_moment_μB_per_formula_unit": 0.0, "formation_energy_with_spin_orbit_eV_per_atom": -0.102, "band_gap_with_spin_orbit_eV": 0.0, "states_at_fermi_level_with_spin_orbit_per_eV_per_atom": 0.22, "dimensions_of_bonding": 3, "is_polar": false, "nearest_neighbours_Å": {"Al–Sb": 2.66, "V–Al": 2.76, "V–Sb": 2.76}, "neighbours": {"V": "2 Al at 2.76 Å and 7 Sb (2 at 2.76, 4 at 2.85 and 1 at 2.88 Å)", "Al": "4 Sb at 2.66 Å and 4 V at 2.76 Å", "Sb1": "4 Al at 2.66 Å and 4 V at 2.76 Å", "Sb2": "5 V (4 at 2.85 and 1 at 2.88 Å) and 4 Sb at 3.24 Å"}, "shortest_distances_of_other_pairs_Å": {"V–V": 3.76, "Al–Al": 3.76}, "lowest_mixture_of_other_formulas": [{"formula": "VSb", "space_group": "Cmcm", "share_of_atoms": 0.667, "formation_energy_eV_per_atom": -0.275, "structure_is_from": "the Materials Project"}, {"formula": "AlSb", "space_group": "F-43m", "share_of_atoms": 0.333, "formation_energy_eV_per_atom": -0.27, "structure_is_from": "the Materials Project"}], "energy_above_that_mixture_meV_per_atom": 169}, "notes_on_the_results": {"notes": ["The magnetic order is undecided, since the lowest states are too close to rank with confidence. Only some starts reach its moments, and DFT often gives such a metal moments that the real one lacks, so this one's may not be real.", "It has no gap, as the valence and conduction bands overlap, by at least 0.48 eV.", "With spin–orbit coupling it has no gap, as the valence and conduction bands overlap by at least 0.41 eV. Without it there is none, as they overlap by at least 0.48 eV. The two overlaps come from different k-points, so a change in them needn't all be the coupling's."]}, "run_times": {"relaxation_and_ground_state": ["The learned potential PET-OMat, first guess at the structure, which DFT may not use (6 atoms): 8 s on 4 vCPUs (Intel Xeon).", "r²SCAN single point, 15 runs: from 5 s (6 atoms, 384 k-points, light settings) to 50 s (6 atoms, 784 k-points, spin-polarised) on 4 vCPUs, summing to 3.8 min.", "r²SCAN single point (12 atoms, 192 k-points, spin-polarised, light settings): 14 s on 16 vCPUs (AMD EPYC).", "r²SCAN relaxation, 2 runs (6 atoms, 384 k-points): 11 s (2 steps) and 13 s (5 steps) on 4 vCPUs.", "r²SCAN single point with band energies, 3 runs (6 atoms, 784 k-points, spin-polarised): from 12 s (bands at 18 k-points) to 36 s (bands at 1,030 k-points) on 16 vCPUs (AMD EPYC), summing to 70 s.", "r²SCAN single point with band energies (6 atoms, 784 k-points, bands at 10 k-points, spin-polarised): 43 s on 4 vCPUs (Intel Xeon).", "r²SCAN single point with density of states (6 atoms, 216 k-points, 1,728-point k-mesh for the density of states, spin-polarised): 15 s on 16 vCPUs (Intel Xeon).", "r²SCAN+SOC single point with density of states (6 atoms, 216 k-points, 1,728-point k-mesh for the density of states): 16 s on 16 vCPUs (AMD EPYC).", "r²SCAN+SOC single point with band energies (6 atoms, 216 k-points, bands at 21 k-points): 10 s on 16 vCPUs (Intel Xeon).", "Together these used 53 vCPU-minutes."]}}